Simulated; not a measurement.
{"formula": "Li2WO4", "space_group": "R-3", "property": "relaxed structure and ground state", "method": {"name": "PBE+D3", "program": "dft", "in_general": "The crystal is relaxed with density functional theory in a plane-wave PAW code, using PBE+D3, with spin. That is PBE, a GGA functional, with the D3(BJ) correction for dispersion forces. DFT starts from a learned potential's guess (PET-MAD or PET-OMat) where that lies near the starting structure, and from the starting structure too where the guess goes far. A few collinear magnetic orders are tried wherever a moment survives, and the relaxation keeps the starting symmetry unless such an order lowers it. All this is at 0 K, for perfectly ordered crystals, without zero-point energy, spin–orbit coupling or a Hubbard U."}, "structure": {"cell": {"a": 14.349, "c": 9.575}, "sites": [["Li", "18f", 0.0191, 0.2114, 0.414], ["Li", "18f", 0.0238, 0.2149, 0.0847], ["W", "18f", 0.0196, 0.2147, 0.7494], ["O", "18f", 0.0007, 0.3286, 0.748], ["O", "18f", 0.0905, 0.2152, 0.9042], ["O", "18f", 0.0881, 0.2134, 0.5938], ["O", "18f", 0.0969, 0.2077, 0.2496]], "relaxed_in": "PBE+D3", "starting_structure": "a measured one from the Crystallography Open Database", "before_relaxation": {"space_group": "R-3", "cell": {"a": 14.361, "c": 9.602}, "sites": [["Li", "18f", 0.014, 0.205, 0.409], ["Li", "18f", 0.027, 0.214, 0.089], ["W", "18f", 0.0204, 0.2157, 0.7493], ["O", "18f", 0.001, 0.3285, 0.7498], ["O", "18f", 0.0909, 0.2147, 0.9007], ["O", "18f", 0.097, 0.2205, 0.5972], ["O", "18f", 0.0995, 0.2112, 0.25]]}}, "values": {"volume_Å3_per_atom": 13.55, "density_g_per_cm3": 4.58, "formation_energy_eV_per_atom": -2.292, "band_gap_eV": 5.12, "least_direct_gap_eV": 5.17, "magnetic_order": "none"}, "measured": ["Measured at an unlisted temperature: a = 14.361 Å and c = 9.602 Å (Zachariasen and Plettinger, Acta Crystallographica 14, 229, 1961; COD 2310515). The relaxed volume is 0.5% smaller. In the measured cell, the relaxed fractional coordinates put every atom within 0.13 Å of its measured place."], "notes_on_the_results": {"notes": ["Relaxed Li₂WO₄: space group R-3, 42 atoms in the primitive cell, 13.55 Å³ per atom, 4.58 g/cm³", "Neighbours: Li1 and Li2 have 4 O at 1.93 to 1.98 Å [LiO₄ tetrahedron, angles 101 to 116°]. W has 4 O (3 at 1.79 and 1 at 1.80 Å) [WO₄ tetrahedron]. O1, O2, O3 and O4 have 1 W at 1.79 to 1.80 Å and 2 Li at 1.93 to 1.98 Å. The shortest Li–Li distance is 3.15 Å and Li–W 3.21 Å.", "Formation energy: −2.292 eV per atom, from bcc Li (space group Im-3m), bcc W (space group Im-3m) and O₂ molecules.", "Magnetism: no moments survive from a start with parallel spins.", "Band gap (PBE+D3): 5.12 eV, indirect, from Γ to a point near k = (0.04, 0.96, 0). The least direct gap is 5.17 eV, at a point near k = (0.07, 0, 0.27). Here k is in the reciprocal axes of the conventional cell."]}, "run_times": {"this_calculation": ["The learned potential PET-MAD, first guess at the structure, which DFT may not use (42 atoms): 15 s on 4 vCPUs (AMD EPYC).", "PBE+D3 single point, 2 runs (42 atoms): 6 s (3×3×3 k-mesh, spin-polarised) and 22 s (80 k-points) on 16 vCPUs.", "PBE+D3 relaxation (42 atoms, 3×3×3 k-mesh, 5 steps): 13 s on 16 vCPUs (AMD EPYC).", "PBE+D3 single point with band energies, 3 runs (42 atoms, 3×3×3 k-mesh): from 11 s (bands at 42 k-points) to 32 s (bands at 48 k-points) on 16 vCPUs, summing to 56 s.", "s-dftd3, D3 dispersion energies at several volumes (42 atoms): 1 s on 4 vCPUs (AMD EPYC).", "Together these used 27 vCPU-minutes."]}}